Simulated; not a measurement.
{"formula": "AuSbS2", "space_group": "C2/c", "property": "dielectric response", "method": {"name": "r²SCAN perturbation theory for the field, and r²SCAN+rVV10 finite displacements for the vibrations, at 0 K", "program": "dft", "known_error": "In our tests against measurements, in r²SCAN, electronic permittivities over 5, in transition metals' compounds, were typically 16% too high (12 crystals), and static ones under 20 in those compounds were 13% off (10, mostly measured at room temperature)."}, "notes": ["In our tests on crystals that have gaps under 1.5 eV and no Pb or Bi, the electronic permittivity was up to 40% off.", "The indices and the reflectance, at normal incidence, hold well below the gap and above the vibrations, and the polarisability is by Clausius and Mossotti's relation. A single permittivity is a mean over directions, and the single index and the reflectance follow from the mean electronic permittivity. The principal indices are listed lowest first, and the birefringence is their spread.", "Tensors have x along a and y in the plane of a and b, and a Born tensor is that of the atom at its site's listed position, with a row for each direction of the field. An element's sites are numbered in the structure's order.", "The listed frequencies are harmonic, at Γ and transverse, with each degenerate set given once. Stability away from Γ wasn't calculated.", "The values leave out spin–orbit coupling.", "The remaining notes are on the crystal's structure and ground state.", "The gap in r²SCAN+rVV10 is typically 20 to 30% too narrow, by our tests."], "caution": "Some of these results are doubtful; see the notes after them.", "values": {"static_permittivity": 10.6, "electronic_permittivity": 7.87, "ionic_permittivity": 2.78, "refractive_index": 2.81, "principal_refractive_indices": [2.678, 2.824, 2.911], "birefringence": 0.232, "reflectance_below_the_gap": 0.225, "electronic_polarisability_Å3_per_formula_unit": 16.6, "static_permittivity_tensor": [[10.5, 0, -1.96], [0, 12.2, 0], [-1.96, 0, 9.24]], "electronic_permittivity_tensor": [[8.09, 0, -0.59], [0, 7.98, 0], [-0.59, 0, 7.55]], "born_charges_e": [{"site": "Au1", "mean": 0.24, "tensor": [[-0.07, -0.23, 0.05], [-0.17, 0.33, 0.31], [-0.11, 0.36, 0.47]]}, {"site": "Au2", "mean": 0.22, "tensor": [[0.15, 0, 0.02], [0, 0.18, 0], [0.37, 0, 0.34]]}, {"site": "Sb", "mean": 2.62, "tensor": [[2.59, 0.38, -0.79], [-0.47, 3.08, -0.27], [-0.65, -0.09, 2.18]]}, {"site": "S1", "mean": -1.14, "tensor": [[-1.55, 0.53, 0.24], [0.23, -1.11, 0.2], [0.25, 0.02, -0.76]]}, {"site": "S2", "mean": -1.71, "tensor": [[-1.08, -0.04, 0.52], [0.03, -2.22, 0.91], [0.27, 0.44, -1.83]]}], "infrared_active_frequencies_cm-1": [32, 46, 48, 49, 56, 64, 68, 75, 89, 93, 103, 118, 139, 159, 257, 263, 274, 288, 311, 312, 321, 331, 339, 344], "permittivity_that_each_adds": [0.25, 0.04, 0.04, 0.02, 0.06, 0.02, 0.03, 0.01, 0.03, 0.17, 0.0, 0.33, 0.43, 0.26, 0.36, 0.3, 0.02, 0.04, 0.09, 0.05, 0.03, 0.16, 0.01, 0.03], "other_optical_frequencies_cm-1": [33, 35, 45, 56, 56, 80, 81, 104, 117, 141, 160, 253, 261, 277, 285, 310, 313, 325, 335, 338, 349], "highest_polar_longitudinal_frequency_cm-1": 347}, "structure": {"cell": {"a": 14.367, "b": 4.548, "c": 12.258, "beta": 89.97}, "sites": [["Au", "4a", 0, 0, 0], ["Au", "4e", 0, 0.3576, 0.25], ["Sb", "8f", 0.2215, 0.0035, 0.8714], ["S", "8f", 0.0882, 0.3451, 0.4076], ["S", "8f", 0.1641, 0.1248, 0.689]], "relaxed_in": "r²SCAN+rVV10", "starting_structure": "a guess, made by putting other elements into another crystal's structure, and relaxing or resizing it with learned potentials"}, "ground_state": {"method": "r²SCAN+rVV10", "program": "dft", "energy_above_hull_meV_per_atom": 45, "magnetic_order": "none"}, "notes_on_the_results": {"notes": ["The least direct gap is only 1.20 eV in r²SCAN+rVV10, whose gaps are usually too narrow, so the electronic permittivity and the figures that grow with it may be too large. In our tests r²SCAN's ε∞ was 7% above measurement in GaAs, but 29% in Cu₂O, whose band edge has d states.", "Of the 2.78 that the ions add to the mean permittivity, 0.43 comes from the vibration at 139 cm⁻¹ (kinetic energy 56% S and 41% Sb), 0.36 from that at 257 cm⁻¹ (86% S and 14% Sb) and 0.33 from that at 118 cm⁻¹ (56% Sb and 38% S). The lowest vibration that adds 0.1 or more is at 32 cm⁻¹ (82% Au and 11% S), and adds 0.25. The polar vibrations' mean frequency, weighted by what each adds and taken over inverse squares, is 82 cm⁻¹.", "The lowest optical vibration's kinetic energy is 82% Au and 11% S, and the highest one's 81% S and 17% Sb.", "The structure's symmetry forbids piezoelectricity.", "The remaining notes are on the crystal's structure and ground state.", "Learned potentials relaxed some other structures of this formula and put them higher, and DFT didn't calculate them, so one may still be lower."]}, "run_times": {"this_property": ["r²SCAN+rVV10 finite-difference Γ-point phonons with their ground state (16 atoms, 80 k-points): 6.0 min on 16 vCPUs (Intel Xeon).", "r²SCAN DFPT permittivity and Born charges with their ground state (16 atoms, 80 k-points, further k-points of its own for the field's response): 2.7 min on 16 vCPUs (Intel Xeon).", "Together these used 2.3 vCPU-hours."]}}